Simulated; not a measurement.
{"formula": "Cs3Bi2I6Cl3", "space_group": "P-3m1", "property": "Bader charges", "method": {"name": "r²SCAN+rVV10, with Bader's analysis of the density", "program": "our DFT code", "known_error": "In our tests on over 100 crystals, our DFT code's and VASP's mean charges of an element differed by 0.01 e in the median, and by about 0.3 e at most, in perchlorates, where our DFT code's match a calculation with all the electrons."}, "notes": ["A Bader charge is not an oxidation state: in a salt it's usually smaller, and in an alloy it also counts how the atoms share the space.", "Our own script averages the atoms' charges, and gives any maximum of the density on a bond between two like atoms of a non-metal or metalloid to those atoms.", "The values leave out spin–orbit coupling.", "The remaining notes are on the crystal's structure and ground state.", "Without spin–orbit coupling, the gap in r²SCAN+rVV10 of a compound of Pb, Bi or Po can be far wider than the real one, as it is in PbTe and Bi₂Te₃.", "With spin–orbit coupling a gap in r²SCAN+rVV10 is usually too narrow, so it needn't be nearer the real one than the gap without."], "structure": {"cell": {"a": 8.231, "c": 9.941}, "sites": [["Cs", "1a", 0, 0, 0], ["Cs", "2d", "1/3", "2/3", 0.3148], ["Bi", "2d", "1/3", "2/3", 0.8353], ["I", "6i", 0.163, 0.837, 0.67], ["Cl", "3e", 0.5, 0, 0]], "relaxed_in": "r²SCAN+rVV10", "starting_structure": "a calculated one, made by putting other elements into a structure from the Materials Project or the Crystallography Open Database and relaxing it with the learned potential PET-OMat"}, "values": {"mean_charges_e": {"Cs": 0.86, "Bi": 1.36, "I": -0.52, "Cl": -0.73}, "mean_basin_volumes_Å3": {"Cs": 42.1, "Bi": 22.9, "I": 50.1, "Cl": 36.3}}, "ground_state": {"method": "r²SCAN+rVV10", "program": "our DFT code", "energy_above_hull_meV_per_atom": 14, "magnetic_order": "none"}, "run_times": {"this_property": ["Our DFT code, r²SCAN+rVV10 single point with Bader charges (14 atoms, 100 k-points): 11 s on 16 vCPUs (Intel Xeon)."]}}